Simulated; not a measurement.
{"film": "amorphous In–Ga–Zn oxide (In:Ga:Zn = 3:2:1)", "defect": "one added H", "method": "Plane-wave PAW DFT in VASP 6.6.1, with the potentials In_d, Ga_d_GW, Zn, O and H, at 450 eV, in a periodic amorphous cell of about 72 metal atoms, made self-consistent at the one k-point (¼, ¼, ¼). Each run begins with a rough one in PBEsol, which in a charged cell gives a BRMIX warning, as it starts from neutral atoms. Every run is a single point at a structure that r²SCAN relaxed in our DFT code, in a cell that a learned potential had quenched. A defect's structure is a minimum from a search about one site. It needn't be the lowest there, nor its charge the stable one. The cell has one defect for about 100 O, and a uniform background cancels any charge. Its O are matched to the perfect film's by the least movement, which also names any vacant site, and a distance from the defect is from the nearest of that site and its H. The O K edge is the absorption of X-rays by one O's 1s electron, in the dipole approximation, as the mean of three polarisations. The cell is made self-consistent, without spin, with a whole 1s electron or half of one taken from that O and from the cell, in the meta-GGA r²SCAN or LAK. With that density held, the empty levels are found at four special k-points. A line's energy is its level, plus the cost in total energy of the whole hole in the same functional, plus one constant for each method, which puts crystalline ZnO's highest peak at 537.6 eV, the median of seven published spectra, which span 1.1 eV. Lines are Gaussians, 1 eV wide at half height, and there are no vibrations or excitations of a second electron. Everything is for 528 to 548 eV. The edge is where the cross-section first reaches 0.25 Mb, the mean energy is weighted by it, and a peak is a maximum that stands out by 3% of the highest. An initial-state shift is the depth of r²SCAN's 1s level with no hole, less the mean in the perfect cell. For that, the levels of the half of the atoms that lie furthest from the defect are aligned with the perfect cell's. The O is the hydroxyl's, or at a vacancy the one within 4 Å whose level the vacancy changes most, up or down. It's compared with the O at the same site of the perfect film. A film's spectrum would be the mean over all its O. The initial-state shifts aren't corrected for the charged defect's periodic images or background. In, Ga and Zn count as bonded to O within 2.65, 2.35 and 2.5 Å, and to H within 2.45, 2.2 and 2.25, and H to O within 1.3.", "film's_making": "The film is modelled by 8 cubic, periodic and stoichiometric cells of 174 atoms, with no surface and no hydrogen of their own. A learned potential cooled each from a melt, at 10 K/ps from 1,900 to 700 K, at no pressure. r²SCAN relaxed the cells to zero pressure, though a cube keeps a shear stress of about 1 GPa, and aged them: it put a vacancy (neutral, and +2) or a proton at each O, or a hydride beside each metal atom, relaxed, undid that and relaxed again, and kept any form that was over 0.04 eV lower with no O–O or metal–metal bond. A wider search can still find lower ones. A sputtered or ALD film isn't made so, and its structure may differ.", "known_errors": "At three sites in r²SCAN with a whole hole, a 3×3×3 mesh in place of the four k-points changed the cross-section by 1% on average, and moved the edge and peaks by at most 0.1 eV, though a faint peak can come or go. No larger cell was tried, and no second code has repeated a spectrum.", "lab_check": "Six measured peaks of crystalline β-Ga₂O₃, In₂O₃ and Mg(OH)₂ were compared with our nearest ones. On the scale that we had fixed beforehand, from the highest peaks of ZnO and MgO, r²SCAN's with a whole hole were 1.0 eV off on average, or 30% of the peaks' spacing, which misses our bar of 15%. That matched different peaks of MgO, so after seeing the spectra we set the scale here on ZnO alone. On it the miss is 0.5 eV (15%) with a whole hole in either functional, which is no fresh test. Half a hole does as well on the oxides, but gives no separate first peak in the hydroxide. The heights weren't checked, and we found no measured spectrum of a film like these or of a defect.", "series": "O K edges: added H atoms in amorphous In–Ga–Zn oxide (In:Ga:Zn = 3:2:1)", "cell": {"name": "cell 6, site 108", "atoms_with_no_defect": "In36 Ga24 Zn12 O102", "side_Å": 13.09, "film's_density_g/cm³": 6.15}, "charge": "+1", "hydrogen_is": "a hydroxyl", "atoms_within_4_Å_of_the_defect_or_described_below,_by_their_numbers_in_this_cell,_xyz_in_Å": "H 174: 0.00 0.00 0.00; O 153: -0.13 -0.53 0.84; O 169: -0.38 1.09 -1.22; In 24: -1.10 0.96 2.05; Zn 68: -0.97 -2.34 0.25; O 152: -0.58 -2.10 -1.65; Zn 61: 2.54 -0.83 -0.80; In 0: -0.79 -0.26 -2.73; O 171: 2.66 -0.02 1.16; In 9: 1.46 -1.74 2.00; Ga 58: 2.22 1.82 1.36; O 140: 0.72 2.04 2.39; Ga 49: -1.09 2.80 -1.20; O 165: 2.04 -2.53 -0.05; O 108: 1.91 2.85 -0.16; O 93: -1.41 3.11 0.61; O 101: -2.81 -1.97 0.75; O 114: 3.03 0.70 -1.75; O 82: -1.60 -0.96 3.06; In 17: 1.78 2.27 -2.27; O 126: -2.95 -0.07 -2.33; In 25: -3.77 -0.19 0.11; O 124: -3.19 1.12 1.69; O 158: -0.03 -3.54 1.59; O 149: 2.24 -1.86 -2.68; O 138: 0.89 0.86 -3.76", "O": "atom 153", "is": "a hydroxyl's O", "neighbours_(and_how_many_O_each_metal_has)": "Zn at 2.08 Å (4 O), In at 2.15 Å (6 O), In at 2.32 Å (6 O); H at 0.999 Å", "from_the_defect_Å": 1.0, "in_the_perfect_film": "Zn at 1.98 Å (4 O), In at 2.11 Å (6 O), In at 2.12 Å (5 O), Zn at 2.21 Å (5 O)", "moved_from_there_Å": 0.52, "initial-state_shift_in_r²SCAN_eV": 0.83, "of_which_the_change_from_the_perfect_film_eV": 1.06, "absorption_in_the_perfect_film": {"cross-section_in_Mb_at_every_0.5_eV_from_528_eV": {"r²SCAN, whole hole": "0.00 0.00 0.00 0.00 0.02 0.06 0.16 0.34 0.62 0.81 0.79 0.70 0.65 0.66 0.61 0.55 0.58 0.62 0.69 0.82 0.82 0.73 0.67 0.59 0.55 0.53 0.51 0.53 0.53 0.46 0.44 0.50 0.50 0.42 0.35 0.32 0.30 0.28 0.31 0.36 0.38", "r²SCAN, half a hole": "0.00 0.00 0.00 0.02 0.05 0.12 0.23 0.41 0.67 0.83 0.82 0.76 0.76 0.72 0.64 0.62 0.63 0.66 0.78 0.92 0.94 0.92 0.83 0.75 0.71 0.65 0.65 0.68 0.62 0.55 0.60 0.63 0.56 0.46 0.42 0.39 0.35 0.36 0.40 0.42 0.41", "LAK, whole hole": "0.00 0.00 0.00 0.00 0.02 0.08 0.18 0.37 0.63 0.80 0.76 0.67 0.62 0.63 0.59 0.55 0.57 0.59 0.68 0.80 0.78 0.68 0.62 0.55 0.53 0.53 0.50 0.51 0.52 0.45 0.45 0.50 0.48 0.41 0.34 0.31 0.29 0.27 0.31 0.36 0.37"}, "peaks_in_eV_(and_Mb)": {"r²SCAN, whole hole": "532.6 (0.83), 537.7 (0.84), 541.8 (0.54), 543.8 (0.52)", "r²SCAN, half a hole": "532.6 (0.84), 537.8 (0.94), 541.5 (0.68), 543.4 (0.63)", "LAK, whole hole": "532.6 (0.81), 537.6 (0.82), 541.8 (0.52), 543.7 (0.50)"}, "edge_eV": {"r²SCAN, whole hole": 531.28, "r²SCAN, half a hole": 531.06, "LAK, whole hole": 531.22}, "mean_energy_eV": {"r²SCAN, whole hole": 538.54, "r²SCAN, half a hole": 538.67, "LAK, whole hole": 538.51}}, "absorption_with_the_defect": {"cross-section_in_Mb_at_every_0.5_eV_from_528_eV": {"r²SCAN, whole hole": "0.00 0.00 0.00 0.00 0.00 0.00 0.00 0.01 0.04 0.12 0.27 0.50 0.68 0.70 0.67 0.67 0.67 0.58 0.54 0.63 0.81 1.07 1.39 1.46 1.23 1.02 0.85 0.69 0.56 0.44 0.37 0.35 0.38 0.42 0.45 0.45 0.39 0.32 0.31 0.30 0.30", "r²SCAN, half a hole": "0.00 0.00 0.00 0.00 0.00 0.00 0.01 0.03 0.08 0.17 0.31 0.52 0.67 0.66 0.59 0.60 0.57 0.49 0.50 0.56 0.67 0.85 1.09 1.17 1.15 1.17 1.24 1.33 1.16 0.86 0.63 0.52 0.52 0.57 0.58 0.53 0.44 0.41 0.39 0.38 0.36", "LAK, whole hole": "0.00 0.00 0.00 0.00 0.00 0.00 0.00 0.01 0.04 0.11 0.25 0.46 0.66 0.72 0.70 0.67 0.65 0.57 0.54 0.63 0.78 1.03 1.37 1.46 1.22 0.99 0.81 0.65 0.55 0.45 0.38 0.35 0.37 0.42 0.45 0.45 0.40 0.32 0.29 0.30 0.29"}, "peaks_in_eV_(and_Mb)": {"r²SCAN, whole hole": "534.3 (0.71), 539.3 (1.48), 545.2 (0.46)", "r²SCAN, half a hole": "534.2 (0.68), 541.5 (1.33), 544.9 (0.58)", "LAK, whole hole": "534.5 (0.72), 539.3 (1.48), 545.3 (0.46)"}, "edge_eV": {"r²SCAN, whole hole": 532.94, "r²SCAN, half a hole": 532.81, "LAK, whole hole": 533.0}, "mean_energy_eV": {"r²SCAN, whole hole": 539.55, "r²SCAN, half a hole": 540.12, "LAK, whole hole": 539.56}}, "change_from_the_perfect_film_eV": {"edge": {"r²SCAN, whole hole": 1.66, "r²SCAN, half a hole": 1.75, "LAK, whole hole": 1.78}, "mean energy": {"r²SCAN, whole hole": 1.01, "r²SCAN, half a hole": 1.46, "LAK, whole hole": 1.05}}, "run_times": ["r²SCAN ground state, with core levels and field gradients, in VASP, 2 runs (174 to 175 atoms): 574 to 827 s each on 16 vCPUs (AMD EPYC, Intel Xeon).", "r²SCAN single point with a core hole, and its absorption at that density, in VASP, 2 runs (174 to 175 atoms): 2,198 to 3,623 s each on 16 vCPUs (AMD EPYC).", "r²SCAN single point with half a core hole, and its absorption at that density, in VASP, 2 runs (174 to 175 atoms): 1,538 to 4,051 s each on 16 vCPUs (AMD EPYC).", "LAK single point with a core hole, and its absorption at that density, in VASP, 2 runs (174 to 175 atoms): 2,964 to 2,992 s each on 16 vCPUs (AMD EPYC).", "LAK ground state, with core levels and field gradients, in VASP, 2 runs (174 to 175 atoms): 812 to 831 s each on 16 vCPUs (AMD EPYC)."]}